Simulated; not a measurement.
{"formula": "CsCd2ScBr8", "space_group": "C2/m", "property": "orbital make-up of the electronic states", "method": {"name": "r²SCAN+rVV10, with Löwdin's projections of the states", "program": "our DFT code", "known_error": "In our tests on 61 crystals, our DFT code and VASP agreed within 0.05 eV on a centre and 1 point on a share nine times in ten, but another choice of orbitals often changes a share by 10 to 60% of itself, and typically moves a centre by 0.1 eV, or by 0.3 for an early metal's d and 0.7 for a metal's p."}, "notes": ["Our DFT code projects the states on free atoms' orbitals, made orthogonal by Löwdin's method, and our own script averages over energy, so counts and shares are approximate.", "A shell's centre is the mean energy of the middle 80% of its filled states, over all its element's atoms, and its marks are the means around their 10% and 90% points. Its count includes its share of the bonds, so a formally empty shell has one too.", "In our tests against measurement (in arXiv:1505.05245 and arXiv:2007.11150), r²SCAN put the d states of Zn and Cd 1.6 to 3.2 eV too high.", "Energies are from the valence-band top, and states are counted down to −17 eV. A shell may have gaps between its marks, so its centre is a mean and needn't be a level. Weight in a distant band can pull a mark far out, and the centre too.", "The shares of the highest filled and the lowest empty state are means over any states that are degenerate with them. Those within 0.3 eV can differ, since a flatter band nearby can outweigh that state.", "The rest of the states lies in shells that aren't named, such as most elements' outer s, or in no orbital, as between the atoms. Most metals' empty p shells aren't projected on, so their neighbours' counts and shares take in part of that weight.", "The empty d shell of Cs isn't projected on, so the other atoms' shares take in part of that weight.", "The d shell of Sc is wide enough to take in part of the neighbours' states, so its weight in the filled states can be too high.", "These states are calculated without spin–orbit coupling, which would split Br 4p and Cs 5p.", "The remaining notes are on the crystal's structure and ground state.", "The gap of a halide in r²SCAN+rVV10 is typically 25 to 35% too narrow, by our tests."], "values": {"filled_shells": {"Cs 5p": {"electrons_per_atom": 6.0, "centre_eV": -6.74, "lower_mark_eV": -6.8, "upper_mark_eV": -6.7}, "Cd 4d": {"electrons_per_atom": 10.0, "centre_eV": -7.49, "lower_mark_eV": -7.6, "upper_mark_eV": -7.3}, "Sc 3d": {"electrons_per_atom": 1.5, "centre_eV": null, "lower_mark_eV": null, "upper_mark_eV": -1.3}, "Br 4p": {"electrons_per_atom": 5.6, "centre_eV": -1.67, "lower_mark_eV": -3.4, "upper_mark_eV": -0.5}}, "shares_within_0.3_eV_of_the_valence_band_top_percent": {"Br 4p": 98, "Cd 4d": 1, "the rest": 1}, "shares_within_0.3_eV_of_the_conduction_band_bottom_percent": {"Sc 3d": 77, "Br 4p": 6, "the rest": 17}, "shares_of_the_highest_filled_state_percent": {"Br 4p": 98, "Cd 4d": 1, "the rest": 1}, "shares_of_the_lowest_empty_state_percent": {"Sc 3d": 75, "Br 4p": 4, "the rest": 21}}, "structure": {"cell": {"a": 11.17, "b": 7.504, "c": 9.832, "beta": 101.33}, "sites": [["Cs", "2a", 0, 0, 0], ["Cd", "4i", 0.3823, 0, 0.7072], ["Sc", "2c", 0, 0, 0.5], ["Br", "4i", 0.2294, 0, 0.4685], ["Br", "4i", 0.3235, 0, 0.9416], ["Br", "8j", 0.0496, 0.2452, 0.6968]], "relaxed_in": "r²SCAN+rVV10", "starting_structure": "a calculated one from the Alexandria database"}, "ground_state": {"method": "r²SCAN+rVV10", "program": "our DFT code", "energy_above_hull_meV_per_atom": 87, "magnetic_order": "none"}, "notes_on_the_results": {"notes": ["Part of Sc 3d lies far down, among the s bands, which pull its lower mark down to −9.7 eV, and can pull its centre too, which comes out at −2.61 eV, so neither is given as a value.", "The highest energy at which Cs 5p holds most of the states is −6.68 eV, and the next band begins 2.40 eV above that."]}, "run_times": {"this_property": ["Our DFT code, r²SCAN+rVV10 single point with density of states (12 atoms, 48 k-points, 486-point k-mesh for the density of states): 55 s on 16 vCPUs (Intel Xeon)."]}}